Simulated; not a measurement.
{"formula": "Ca5Pd6Sn", "space_group": "Immm", "property": "electric field gradients and quadrupole couplings", "method": {"name": "r²SCAN", "program": "our DFT code", "known_error": "In our tests on 74 crystals, 83 quadrupole couplings of various elements lay typically 10% from the measured ones, and within 25% four times in five, though small ones can be far off."}, "notes": ["The gradients are for atoms at rest. Vzz is the tensor's principal value of largest size. A coupling is the size of eQVzz/h, for the isotope's tabulated quadrupole moment Q (Stone, IAEA, INDC(NDS)-0833, 2021). A site's number counts its element's sites in the structure's order.", "Spin–orbit coupling is left out, which can move the gradients at and beside Sn. In our tests it moved some heavy elements' by next to nothing, and Bi's in Bi₂Se₃ by over half."], "caution": "Some of these results are doubtful; see the notes after them.", "values": {"sites": {"Ca1": {"Vzz_1e21_V_per_m2": 0.7, "asymmetry": 0.27, "Vzz_axis": "along c", "isotope": "43Ca", "quadrupole_coupling_size_MHz": 0.694, "highest_NQR_line_MHz": 0.148}, "Ca2": {"Vzz_1e21_V_per_m2": 0.72, "asymmetry": 0.04, "Vzz_axis": "along b", "isotope": "43Ca", "quadrupole_coupling_size_MHz": 0.711, "highest_NQR_line_MHz": 0.152}, "Ca3": {"Vzz_1e21_V_per_m2": -0.37, "asymmetry": 0.53, "Vzz_axis": "along a", "isotope": "43Ca", "quadrupole_coupling_size_MHz": 0.364, "highest_NQR_line_MHz": 0.076}, "Pd1": {"Vzz_1e21_V_per_m2": 6.66, "asymmetry": 0.66, "isotope": "105Pd", "quadrupole_coupling_size_MHz": 106, "highest_NQR_line_MHz": 29.8}, "Pd2": {"Vzz_1e21_V_per_m2": -5.55, "asymmetry": 0.13, "isotope": "105Pd", "quadrupole_coupling_size_MHz": 88.6, "highest_NQR_line_MHz": 26.5}, "Sn": {"Vzz_1e21_V_per_m2": -2.25, "asymmetry": 0.32}}}, "structure": {"cell": {"a": 4.923, "b": 6.874, "c": 14.708}, "sites": [["Ca", "2a", 0, 0, 0], ["Ca", "4i", 0, 0, 0.3321], ["Ca", "4j", 0.5, 0, 0.1663], ["Pd", "4h", 0, 0.2257, 0.5], ["Pd", "8l", 0, 0.2651, 0.1562], ["Sn", "2d", 0.5, 0, 0.5]], "relaxed_in": "r²SCAN", "starting_structure": "a calculated one from the Alexandria database"}, "ground_state": {"method": "r²SCAN", "program": "our DFT code", "energy_above_hull_meV_per_atom": 85, "magnetic_order": "none"}, "notes_on_the_results": {"notes": ["At Ca3, a coarser mesh of k-points changes the gradient by 7%.", "The gradient at Pd1 and Pd2 is what is left of large parts that cancel. In our repeats of gradients over 0.3 × 10²¹ V/m² that passed our other checks, our DFT code's and VASP's sizes differed by over a quarter at 3 of 36 sites of Pd and 12 of 55 of Pt.", "At Pd1, Pd2 and Sn, a coarser mesh of k-points may change the gradient by up to a quarter, or by 0.04 × 10²¹ V/m² where it is small."]}, "run_times": {"this_property": ["Our DFT code, r²SCAN single point with electric field gradients, 2 runs (12 atoms): 11 s (360 k-points) and 28 s (960 k-points) on 16 vCPUs (Intel Xeon)."]}}